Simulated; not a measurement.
{"formula": "RaMoO3", "space_group": "P4/mmm", "property": "a calculation that gave no result", "of": {"calculation": "magnetocrystalline anisotropy", "settings": {"functional": "r2SCAN", "self-consistent": false}}, "method": {"name": "magnetocrystalline anisotropy, for the crystal as relaxed in r²SCAN+U (U = 2.7 eV on Mo)", "program": "dft"}, "notes": ["The remaining notes are on the crystal's structure and ground state.", "Nearly all the compounds of Ra from which the hull is built are copies of like elements' compounds, so a missing competing phase is likelier than usual.", "r²SCAN+U can choose the wrong magnetic order, or give one to a crystal that really has none.", "With a U, an order of the d orbitals can distort a crystal far more than it really does."], "caution": "The crystal's structure or ground state is in some doubt; see the notes after the results.", "structure": {"cell": {"a": 4.184, "c": 4.01}, "sites": [["Ra", "1a", 0, 0, 0], ["Mo", "1d", 0.5, 0.5, 0.5], ["O", "1c", 0.5, 0.5, 0], ["O", "2e", 0, 0.5, 0.5]], "relaxed_in": "r²SCAN+U (U = 2.7 eV on Mo)", "starting_structure": "a guess, made by putting other elements into another crystal's structure, with its cell estimated from like compounds, by learned potentials and a fit to DFT's volumes"}, "ground_state": {"method": "r²SCAN+U", "program": "dft", "energy_above_hull_meV_per_atom": 15, "magnetic_order": "antiferromagnetic"}, "notes_on_the_results": {"notes": ["The anisotropy is not settled, since the spins' response to spin–orbit coupling could not be solved.", "The remaining notes are on the crystal's structure and ground state.", "The crystal's relaxation began in space group Pm-3m with 5 atoms in the primitive cell, and didn't keep that symmetry.", "The crystal lies 15 meV per atom above another structure of this formula, one built by analogy with a form of BaMoO₃, in space group I4/mmm.", "Against the structure on which the magnetic orders were first compared, the lowest one's relaxation strains the crystal by up to 3.0%.", "The crystal comes out as a metal with its U, which suits insulators: a U favours moments, and an order of charges or orbitals that would open a gap can be missed."]}, "run_times": {"this_calculation": ["r²SCAN single point with force-theorem magnetic anisotropy, stopped by an error (10 atoms, 441 k-points, spin-polarised): 30 s on 16 vCPUs (Intel Xeon)."]}}